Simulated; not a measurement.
{"formula": "Co2InSnO6", "space_group": "R3", "property": "band gap and magnetic moments under pressure", "method": {"name": "r²SCAN+U (U = 2.3 eV on Co), from cells of slightly less and more volume with the shape and atoms relaxed, at 0 K", "program": "dft", "known_error": "In our tests of r²SCAN on nine mostly stiff crystals without moments, the gap's dE/d ln V was on average 1.0 eV from the measured one and its dE/dP 7 meV per GPa, though a soft crystal's error per GPa can be many times that, and those tests say nothing of a magnet's slopes."}, "notes": ["The slopes leave out spin–orbit coupling, which can change them.", "The remaining notes are on the crystal's structure and ground state.", "In our tests on oxides, the gap in r²SCAN with a U missed measured ones by 0.5 eV on average, and was about as often too wide as too narrow.", "r²SCAN+U can choose the wrong magnetic order, or give one to a crystal that really has none."], "caution": "Some of these results are doubtful; see the notes after them.", "structure": {"cell": {"a": 5.193, "c": 14.027}, "sites": [["Co", "3a", 0, 0, 0], ["Co", "3a", 0, 0, 0.4822], ["In", "3a", 0, 0, 0.2063], ["Sn", "3a", 0, 0, 0.6926], ["O", "9b", 0.0038, 0.2955, 0.0868], ["O", "9b", 0.0077, 0.6273, 0.2619]], "relaxed_in": "r²SCAN+U (U = 2.3 eV on Co)", "starting_structure": "a calculated one from the Alexandria database"}, "values": {"gap_slope_with_pressure_meV_per_GPa": null, "gap_slope_with_log_volume_eV": null, "least_direct_gap_slope_with_log_volume_eV": -2.2, "log_moment_slope_with_log_volume": 0.98, "hydrostatic_bulk_modulus_GPa": 177}, "ground_state": {"method": "r²SCAN+U", "program": "dft", "energy_above_hull_meV_per_atom": 62, "band_gap_eV": 2.41, "band_gap_with_spin_orbit_eV": 2.41, "magnetic_order": "ferromagnetic"}, "notes_on_the_results": {"notes": ["With 2% less and more volume (steps of 0.02 in ln V), and the shape and atoms relaxed, in the same magnetic order, the pressure changes by +3.70 and −3.40 GPa, which is a bulk modulus of 177 GPa. Each 1% of volume changes a by 0.26% and c by 0.49%.", "The r²SCAN+U gap changes by +24 meV when squeezed and by −32 meV when stretched. Those make no single slope. The squeezed side alone gives a dE/d ln V of −1.18 eV and the stretched side −1.60, and neither counts as a result.", "The least direct gap changes by +40 meV when squeezed and by −48 meV when stretched, so its dE/d ln V is −2.20 eV and its dE/dP is 12.4 meV per GPa.", "The integral of the spin density's size, which is 0.37 μB per atom, changes by −2.03% when squeezed and by +1.90% when stretched, so d ln m/d ln V is 0.98. The net moment doesn't change."]}, "run_times": {"this_property": ["r²SCAN+U relaxation in a fixed cell, 5 runs (10 atoms, 7×7×7 k-mesh, spin-polarised): from 11 s (1 step) to 40 s (5 steps) on 16 vCPUs (AMD EPYC), summing to 2.2 min.", "r²SCAN+U single point with band energies, 3 runs (10 atoms, 7×7×7 k-mesh, spin-polarised): from 12 s (bands at 42 k-points) to 13 s (bands at 52 k-points) on 16 vCPUs (AMD EPYC), summing to 38 s.", "Together these used 45 vCPU-minutes."]}}